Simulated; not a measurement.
{"series": "Films of N-terminated TiN(111) between two crystals of RuAl(110)", "what_changes": "the film's thickness", "about": "These values are gathered from the members' own records, and the series may have further members that aren't given here. A pair of members is compared in the methods that have both. The methods disagree on it if two put it in opposite orders, each by more than any stated margin, and it's otherwise too close to tell if one is within that margin. Signs are counted likewise. A percentage is null where the mean size is within the margin. Agreement between methods doesn't show that they're right.", "quantities": [{"quantity": "the specific resistance at 300 K, in fΩ m²", "methods_and_checks": ["Landauer transmission at zero bias between perfect leads, by plane-wave DFT, with every method on one structure. The value is 1/G − (1/G₁ + 1/G₂)/2, where G₁ and G₂ are the ballistic conductances of the two leads alone. This method missed its lab check. On sharp joins of 27 pairs of elemental metals, the main method differed from the resistances measured in cold, mostly sputtered multilayers by a factor of 1.8 on average, with 16 too high, and several off by over threefold. A magnet counted by a quarter of the sum of its two spins' resistances. Without the 4 pairs that mix most in those samples the mean factor was 1.6. Where two pairs' measurements differ by over 75%, it ordered them rightly 83% of the time. Through a layer of h-BN it was many orders of magnitude under the one measurement, whose transferred sheet may not have been in clean contact. We found no usable measurement for a conducting liner, a residue or a compound's join."], "members": [{"member": "7 atomic planes of N-terminated TiN(111)", "note": "6:10:6 cells of RuAl:TiN:RuAl, with their closest rows of metal atoms 19° apart and strains of up to 1.6%. Other forms, in r²SCAN: 2.36 (0.02 J/m² higher).", "r²SCAN": 2.56, "PBEsol": 2.34, "LAK": 2.77}, {"member": "11 atomic planes of N-terminated TiN(111)", "note": "6:10:6 cells of RuAl:TiN:RuAl, with their closest rows of metal atoms 19° apart and strains of up to 1.6%.", "r²SCAN": 2.49, "PBEsol": 2.31, "LAK": 2.64}], "agreement": {"margin": 0.02, "all methods": {"on_each_member's_sign": {"agree": 2, "disagree": 0}, "on_each_pair's_order": {"agree": 1, "disagree": 0}}, "PBEsol against r²SCAN": {"on_each_member's_sign": {"agree": 2, "disagree": 0}, "on_each_pair's_order": {"agree": 1, "disagree": 0}, "mean_difference": -0.2, "mean_absolute_difference_as_percent_of_the_mean_size": 7.9, "mean_absolute_difference_in_changes_between_members_as_percent_of_their_mean_size": 57.1}, "LAK against r²SCAN": {"on_each_member's_sign": {"agree": 2, "disagree": 0}, "on_each_pair's_order": {"agree": 1, "disagree": 0}, "mean_difference": 0.18, "mean_absolute_difference_as_percent_of_the_mean_size": 7.1, "mean_absolute_difference_in_changes_between_members_as_percent_of_their_mean_size": 85.7}}}, {"quantity": "the work of adhesion (the least, where several interfaces were parted), in J/m²", "methods_and_checks": ["Plane-wave DFT, at 0 K, with the other methods as single points. Works of adhesion missed our lab check, on 12 similar pairs, nearly all with Cu. Clean cells at 0 K differed from the measurements, most of which were made hot, by 99% of their size on average (10 too high)."], "members": [{"member": "7 atomic planes of N-terminated TiN(111)", "note": "6:10:6 cells of RuAl:TiN:RuAl, with their closest rows of metal atoms 19° apart and strains of up to 1.6%.", "r²SCAN": 2.77, "PBEsol": 3.34, "RPBE": 2.02}, {"member": "11 atomic planes of N-terminated TiN(111)", "note": "6:10:6 cells of RuAl:TiN:RuAl, with their closest rows of metal atoms 19° apart and strains of up to 1.6%.", "r²SCAN": 2.75, "PBEsol": 3.33, "RPBE": 2.0}], "agreement": {"margin": 0.05, "all methods": {"on_each_member's_sign": {"agree": 2, "disagree": 0}, "on_each_pair's_order": {"agree": 0, "disagree": 0, "too_close_to_tell": 1}}, "PBEsol against r²SCAN": {"on_each_member's_sign": {"agree": 2, "disagree": 0}, "on_each_pair's_order": {"agree": 0, "disagree": 0, "too_close_to_tell": 1}, "mean_difference": 0.575, "mean_absolute_difference_as_percent_of_the_mean_size": 20.8, "mean_absolute_difference_in_changes_between_members_as_percent_of_their_mean_size": null}, "RPBE against r²SCAN": {"on_each_member's_sign": {"agree": 2, "disagree": 0}, "on_each_pair's_order": {"agree": 0, "disagree": 0, "too_close_to_tell": 1}, "mean_difference": -0.75, "mean_absolute_difference_as_percent_of_the_mean_size": 27.2, "mean_absolute_difference_in_changes_between_members_as_percent_of_their_mean_size": null}}}]}